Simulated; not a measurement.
{"formula": "InVO4", "space_group": "P2/c", "property": "point defect", "of": {"defect": "O vacancy", "site": ["O", "4g", 0.2897, 0.4032, 0.0441]}, "method": {"name": "DD-RSH-CAM supercell at one k-point, with the atoms held where r²SCAN left them after a search in PBEsol, and corrected for its size", "program": "Our DFT code for the hybrid's energies, with VASP 6.6.1 for the search and the defect's orbitals, our DFT code for the band gap and the permittivities, and pydefect 0.10.1 for the correction", "known_error": "Seven anion vacancies' levels were 0.2 eV from measured ones on average. Those checks against measurement, and any on this hybrid's levels in the notes, took its energies from VASP, and weren't repeated with our DFT code's, which are used here."}, "notes": ["The remaining notes are on the crystal's structure and ground state.", "A real form can lie above another if it is made at high pressure or temperature. DFT can also misrank two forms, as r²SCAN puts rutile above anatase, and hcp Co above bcc.", "The gap in r²SCAN is typically 20 to 30% too narrow, by our tests."], "caution": "Some of these results are doubtful; see the notes after them.", "structure": {"cell": {"a": 4.737, "b": 5.632, "c": 4.942, "beta": 92.15}, "sites": [["In", "2e", 0, 0.2005, 0.25], ["V", "2f", 0.5, 0.6809, 0.25], ["O", "4g", 0.2515, 0.1235, 0.611], ["O", "4g", 0.2897, 0.4032, 0.0441]], "relaxed_in": "r²SCAN", "starting_structure": "a calculated one from the Materials Project"}, "values": {"host_band_gap_eV": 3.87, "stable_charges": [2, 1, 0], "further_charges_may_be_stable": true, "transition_levels": [{"charges": "+2/+1", "above_valence_band_eV": 2.03, "below_conduction_band_eV": 1.83}, {"charges": "+1/0", "above_valence_band_eV": null, "below_conduction_band_eV": null}]}, "ground_state": {"method": "r²SCAN", "program": "our DFT code", "energy_above_hull_meV_per_atom": 57, "magnetic_order": "none"}, "notes_on_the_results": {"notes": ["Charges from +2 to 0 were calculated, in a supercell of 96 atoms whose images lie 11.0 Å apart. There, at one mean-value k-point, away from Γ, VASP relaxed seven defect structures with PBEsol, and then, with r²SCAN, the best at each charge that the defect held. A relaxation stops, often at its first step in the second functional, once it is predicted to gain under 4 meV more in the first or 8 meV in the second, and that gain is counted. One that runs out of steps may have up to 50 meV left. The size correction (after Kumagai and Oba) uses a static permittivity of 19 to 47 by axis. Of two sites it is on the one that is lowest at a charge of +2, by 0.09 eV in PBEsol. Its other charges were started only there, and on another site its levels may differ.", "VASP then ran DD-RSH-CAM on four of the defect's structures and on the perfect cell, with the atoms held. Those are the states that were stable in r²SCAN or might become so, and the hybrid hasn't tested any other charge. The valence-band top is the perfect cell's highest level, moved by r²SCAN's step from its k-point to the true top, and the gap of 3.9 eV is DD-RSH-CAM's by our DFT code. DD-RSH-CAM's share of exact exchange falls from 100% at short range to 16% at long range, which is the inverse of the crystal's electronic permittivity, and is half way between at 0.3 Å. Where a band edge is made of d levels whose shell isn't full, DD-RSH-CAM's gap can be far too wide: by 1 to 3 eV in the monoxides from MnO to NiO (Liu et al., 2020, J. Phys.: Condens. Matter 32, 015502). In our tests it is 0.7 eV too wide in TiO₂, whose shell is empty, and in LiCoO₂, whose cobalt has no moment, it is 6.5 eV where HSE06 gives 4.2. Our DFT code then ran each of VASP's DD-RSH-CAM supercells again, with its own PAW files, starting from VASP's spins, and sought no other spin. The hybrid's energies and forces, the potentials for its size corrections and the perfect cell's levels are all our DFT code's. VASP's runs give only the shapes and heights of the defect's orbitals, which decide whether a state counts, and the atoms' shares of the spin.", "As the Fermi level rises through the gap, the defect's charge goes from +2 to +1, then 0. (+2/+1) lies 2.03 eV above the valence-band top and 1.83 eV below the conduction-band bottom. (+1/0) isn't settled: at a charge of 0, a further electron may well be held like the one before it, but this method can't show by how much. It isn't known whether the defect can turn negative.", "Counting from the valence-band top, the study from r²SCAN's energies, in HSE06's gap of 3.0 eV, has (+2/+1) at 2.42 eV; (+1/0) at 2.59 eV. That puts (+2/+1) 0.61 eV and (+1/0) 0.44 eV below HSE06's conduction-band bottom. That study's energy at a charge of +1 isn't plain r²SCAN's, whose self-interaction tends to spread a carrier. The trapped electron's energy is taken from its orbital, as calculated in the same structure without that carrier.", "At a charge of +2, its 2 nearest V (at first 1.85 to 2.10 Å away) move about 0.2 Å outwards, and its nearest In (at first 2.08 Å away) moves about 0.2 Å outwards. At a charge of +1, with one unpaired electron and 86% of the atoms' spin on one V, its 2 nearest V (at first 1.85 to 2.10 Å away) move about 0.2 Å outwards, and its nearest In (at first 2.08 Å away) moves about 0.2 Å outwards.", "At a charge of +1, DD-RSH-CAM leaves a force of 1.6 eV/Å, net of any in the perfect cell, on an atom, so that state might gain up to some tenths of an eV by relaxing. With self-interaction taken out, the study in r²SCAN traps an electron 0.61 eV from the conduction-band bottom, at a charge of +1. Methods can differ by half an eV or more on such a carrier, even on one structure.", "These further numbers aren't settled. By DD-RSH-CAM's own states, at +2, +1 and 0, (+1/0) lies 0.63 eV inside the conduction band.", "The remaining notes are on the crystal's structure and ground state.", "The crystal lies 57 meV per atom above another structure of this formula, a measured one (COD 2106117) in space group Cmcm."]}, "run_times": {"this_property": ["Our DFT code, r²SCAN DFPT permittivity and Born charges with their ground state (12 atoms, 108 k-points, further k-points of its own for the field's response): 19 s on 16 vCPUs (AMD EPYC).", "Our DFT code, RPA@r²SCAN dielectric matrix at one q-point with its ground state (12 atoms, 4 k-points, 1,183 empty bands, 150 eV screening cutoff): 30 s on 16 vCPUs (AMD EPYC).", "Our DFT code, DD-RSH-CAM single point (12 atoms, 72 k-points): 40 s on 16 vCPUs (AMD EPYC).", "Our DFT code, DD-RSH-CAM's screened stand-in single point with band energies (12 atoms, 72 k-points, bands at 2 k-points): 63 s on 16 vCPUs (AMD EPYC).", "Our DFT code, r²SCAN single point (12 atoms, 72 k-points): 10 s on 4 vCPUs (AMD EPYC).", "Our DFT code, HSE06 single point with band energies (12 atoms, 72 k-points, bands at 2 k-points): 41 s on 16 vCPUs (AMD EPYC).", "Our DFT code, r²SCAN single point with band energies (12 atoms, 160 k-points, bands at 4 k-points): 9 s on 4 vCPUs (AMD EPYC).", "Our DFT code, r²SCAN DFPT Γ-point phonons, permittivity and Born charges with their ground state (12 atoms, 108 k-points, further k-points of its own for the field's response): 29 s on 16 vCPUs (AMD EPYC).", "pydefect, finite-size charge corrections, 17 runs: 2 to 5 s each on 4 vCPUs, summing to 46 s.", "Our DFT code, DD-RSH-CAM single point of a supercell, 5 runs (1 k-point): from 4.4 min (95 atoms) to 58 min (95 atoms, spin-polarised) on 4 vCPUs (Intel Xeon), summing to 1.9 h.", "Its runs, timed or not, include those on the perfect crystal, and the semilocal search for the defect's structures."]}}